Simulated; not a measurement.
{"title": "Later ligand exchange, on hydroxylated monoclinic ZrO₂(001), with 7.5 bridging OH per nm²: first HfCp(NMe₂)₃ binds at O–H and loses NMe₂ as HNMe₂; and in this step the grafted group loses NMe₂ as HNMe₂ to another O–H", "sort": "later ligand exchange", "process": "Steps of this sort occur in a precursor's half-cycle of atomic layer deposition. These molecules and this surface are one of many combinations that were calculated for comparison, and need not be a working process.", "equation": "O–H* + O–Hf(C₅H₅)(NMe₂)₂* → (O)₂Hf(C₅H₅)(NMe₂)* + HNMe₂", "notation": "A star marks what is bound to the surface. The atoms before a grafted atom count the surface's hydrogens that its ligands have taken, and it may be bonded to more. Cp is cyclopentadienyl and NMe₂ is dimethylamido.", "surface": "hydroxylated monoclinic ZrO₂(001), with 7.5 bridging OH per nm², carrying the product of O–H* + HfCp(NMe₂)₃ → O–Hf(C₅H₅)(NMe₂)₂* + HNMe₂. Its Hf atom is bonded to two O and one OH of the face's own", "molecules": ["HfCp(NMe₂)₃, (cyclopentadienyl)tris(dimethylamido)hafnium", "HNMe₂, dimethylamine"], "series": [{"series": "on several surfaces: first HfCp(NMe₂)₃ binds at X–H and loses NMe₂ as HNMe₂; and in this step the grafted group loses NMe₂ as HNMe₂ to another X–H", "what_changes": "the surface", "here": "hydroxylated monoclinic ZrO₂(001), with 7.5 bridging OH per nm²"}, {"series": "on hydroxylated monoclinic ZrO₂(001), with 7.5 bridging OH per nm²: first M(C₅H₅)(NMe₂)₃ binds at O–H and loses NMe₂ as HNMe₂; and in this step the grafted group loses NMe₂ as HNMe₂ to another O–H", "what_changes": "the central atom M", "here": "Hf"}, {"series": "on hydroxylated monoclinic ZrO₂(001), with 7.5 bridging OH per nm²: first a precursor of Hf binds at O–H and loses NMe₂ as HNMe₂; and in this step the grafted group loses NMe₂ as HNMe₂ to another O–H", "what_changes": "the rest of the precursor", "here": "HfCp(NMe₂)₃"}, {"series": "on hydroxylated monoclinic ZrO₂(001), with 7.5 bridging OH per nm²: HfCp(NMe₂)₃ loses one NMe₂ after another, the first as it arrives from the gas", "what_changes": "the number of ligands already lost", "here": 1}], "method": {"slab": "The slab was cut from the bulk crystal, with 4 trilayers, of which the lowest is held. Water was split on it, at places that were sought with the learned potential PET-MAD and ranked in r²SCAN+rVV10. Its back has the same ending, which is held too. The cell has r²SCAN+rVV10's own lattice constants. For this record DFT relaxed all but the 36 held atoms of the slab's 148 (HfZr₃₂C₉H₃₂N₂O₇₂), in a periodic cell of 10.26 by 10.46 Å at 90° (1.07 nm²) that is 27.5 Å high.", "dft": "Plane-wave PAW DFT in our DFT code, with a cutoff of 540 eV (around which the plane waves fade out), the Γ point alone, Gaussian smearing of 0.01 eV and a dipole correction. Each gas is one molecule in a box, at the same cutoff. Structures were converged on r²SCAN+rVV10's own forces, to 0.03 eV/Å unless a doubt says otherwise, by our optimiser, in which a learned potential only chooses the next point. Each energy is then a single point with a search for lower electronic states, magnetic ones included. The values in HSE06-D3(BJ), rev-vdW-DF2, RPBE and ωB97M-V are such single points on r²SCAN+rVV10's structures, and not those methods' own minima or saddles. RPBE has no dispersion term, so can put a state that dispersion binds, as it does a large adsorbed molecule, far too high.", "search": "Paths were searched with the potential PET-MAD (PET-MAD-S 1.6, learned from r²SCAN without spin), with D3(BJ) added. From 24 choices of reacting atoms it relaxed 255 poses with the bonds half made, tried to climb from 35 of them to saddles, and drove the bonds from 20 other starts, and found 43 paths, repeats included. The choices were of these sorts: at an OH bonded to one Hf and two Zr, with that group's own hydrogen; at an OH bonded to two Zr, with that group's own hydrogen; at an OH bonded to two Zr, with the proton of a neighbour, an OH bonded to two Zr; at an OH bonded to one Hf and two Zr, with the proton of a neighbour, an OH bonded to two Zr; at an O atom bonded to two Zr, with the proton of a neighbour, an OH bonded to two Zr; at an O atom bonded to three Zr, with the proton of a neighbour, an OH bonded to two Zr; with the proton of an OH bonded to two Zr, the Hf keeping the bonds that it has. A second learned potential made 180 further searches for saddles. The path that is given began as the second potential's proposal. 4 of the lowest paths were then tried in DFT. The record gives one that runs downhill from the gas if there is one, and otherwise the lowest, preferring those without side reactions. Each saddle has a negative curvature in DFT, and was followed down on both sides. A lower path, or another reaction altogether, may exist.", "zero_point_terms": "They are harmonic, from the vibrations of 14 atoms at and around the reacting bonds, with all the others held. Each is for r²SCAN+rVV10's own states, and needn't suit a method whose value is between others.", "warnings": "The optimiser's points go through the program's interface for dynamics, which can warn of a trajectory's energy whenever the search jumps to an unrelated structure. A real change of electronic state at a given structure shows against its single point, and is then listed as a doubt."}, "known_errors": ["This sort of step missed our check against measurements. Against 4 measured apparent activation energies, of silanes with silica's OH and of water with Al–CH₃, with zero-point terms added, r²SCAN+rVV10 was off by 0.27 eV on average (31% of their mean size), and too low in 2. On the same structures the error was 0.26 eV (30%) in HSE06-D3(BJ), 0.28 eV (33%) in rev-vdW-DF2, 0.48 eV (56%) in RPBE. Of 5 differences over 0.3 eV between those cases, r²SCAN+rVV10 had the right sign in 3, and was off by 0.45 eV (55%) on average. One reference was measured in supercritical CO₂, and one is our slope through two measured rates. No barrier of a metal precursor, or on a nitride, was checked. As a rough test of energies, one molecule's ligand exchanges in r²SCAN+rVV10 released this share of a whole cycle's measured heat, which includes the film's condensation: 72% for Al₂O₃.", "In 97 random steps of this kind, searched with one potential, a second search with twice the tries found a path more than 0.1 eV lower, or one with no barrier, in 16, where barriers averaged 0.9 eV. Three slower ones hadn't ended, and neither search can find a mechanism that wasn't among its routes.", "On our structures, mostly of non-metals, VASP's single points repeated 133 of r²SCAN+rVV10's barriers to 0.008 eV on average (1% of their mean size), and 159 reaction energies to 0.012 eV (1%). A finer k-mesh moved such values by under 0.01 eV on average (under 1%), and by 0.17 eV at most.", "Energies are electronic ones, extrapolated to no smearing, with no zero-point, thermal or entropy terms and no spin–orbit coupling. They hold for this slab and coverage, and the slab's size wasn't varied for this case."], "doubts": ["Some of these results are doubtful; see the notes after them."], "reacting_bonds": {"site_and_mechanism": "with the proton of an OH bonded to two Zr, the Hf keeping the bonds that it has", "bonds_to_form": ["H119–N132"], "bonds_to_break": ["O115–H119"], "bonds_free_to_break_or_stay": ["Hf120–N132"]}, "outcome": "One saddle was found on the path. The path's largest rise is from the path's end to the products apart.", "values": [{"quantity": "barrier", "definition": "The energy of the saddle less that of the surface before the step. The path itself starts 0.14 eV above the latter, and no barrier between those two was calculated.", "eV": {"r²SCAN+rVV10": 0.41, "HSE06-D3(BJ)": 0.46, "rev-vdW-DF2": 0.35, "RPBE": 0.45, "ωB97M-V": 0.53}, "agreement": "The slab's 4 methods with dispersion span 0.18 eV, or 44% of r²SCAN+rVV10's value.", "zero_point_term_to_add_eV": {"r²SCAN+rVV10": -0.11}}, {"quantity": "reverse barrier", "definition": "The energy of the saddle less that of the path's end.", "eV": {"r²SCAN+rVV10": 0.44, "HSE06-D3(BJ)": 0.48, "rev-vdW-DF2": 0.43, "RPBE": 0.57, "ωB97M-V": 0.52}, "agreement": "The slab's 4 methods with dispersion span 0.09 eV, or 20% of r²SCAN+rVV10's value.", "zero_point_term_to_add_eV": {"r²SCAN+rVV10": -0.18}}, {"quantity": "largest rise", "definition": "Each method's own largest rise from one state to a later one, between the reactants and the products, among the states that it calculated. In r²SCAN+rVV10 it's from the path's end to the products apart.", "eV": {"r²SCAN+rVV10": 0.94, "HSE06-D3(BJ)": 0.87, "rev-vdW-DF2": 0.79, "RPBE": 0.45, "ωB97M-V": 1.06}, "agreement": "The slab's 4 methods with dispersion span 0.27 eV, or 29% of r²SCAN+rVV10's value.", "zero_point_term_to_add_eV": {"r²SCAN+rVV10": -0.1}}, {"quantity": "reaction energy", "definition": "The energy of the products apart less that of the surface before the step. It's negative where the step releases energy. The surface after was relaxed from this path's end, and may not be in its lowest form.", "eV": {"r²SCAN+rVV10": 0.91, "HSE06-D3(BJ)": 0.85, "rev-vdW-DF2": 0.72, "RPBE": -0.54, "ωB97M-V": 1.06}, "agreement": "The slab's 4 methods with dispersion agree on the sign, and span 0.34 eV, or 37% of r²SCAN+rVV10's value. RPBE, without dispersion, has the opposite sign to r²SCAN+rVV10.", "zero_point_term_to_add_eV": {"r²SCAN+rVV10": -0.03}}, {"quantity": "reaction energy to the lowest product found", "definition": "The same equation's energy, to the lowest product of a separate search over sites and conformers, which a learned potential proposed and DFT relaxed. No path to that product was calculated. This case's series take this value. Its route or site, before it relaxed: at an OH bonded to one Hf and two Zr, with that group's own hydrogen. In it O113 is bonded to Hf120, Zr97 and Zr94.", "eV": {"r²SCAN+rVV10": 0.07, "HSE06-D3(BJ)": -0.03, "rev-vdW-DF2": -0.07, "RPBE": -1.31, "ωB97M-V": 0.15}, "agreement": "The slab's 4 methods with dispersion disagree on the sign, and span 0.22 eV. RPBE, without dispersion, has the opposite sign to r²SCAN+rVV10."}, {"quantity": "reaction energy before anything leaves", "definition": "The energy of the path's end less that of the surface before the step.", "eV": {"r²SCAN+rVV10": -0.03, "HSE06-D3(BJ)": -0.02, "rev-vdW-DF2": -0.08, "RPBE": -0.12, "ωB97M-V": 0.0}, "agreement": "The slab's 4 methods with dispersion span 0.08 eV.", "zero_point_term_to_add_eV": {"r²SCAN+rVV10": 0.07}}, {"quantity": "desorption energy of what leaves", "definition": "The energy of the products apart less that of the path's end. It includes the surface's relaxation afterwards, and no barrier to it was searched for.", "eV": {"r²SCAN+rVV10": 0.94, "HSE06-D3(BJ)": 0.87, "rev-vdW-DF2": 0.79, "RPBE": -0.42, "ωB97M-V": 1.06}, "agreement": "The slab's 4 methods with dispersion agree on the sign, and span 0.27 eV, or 29% of r²SCAN+rVV10's value. RPBE, without dispersion, has the opposite sign to r²SCAN+rVV10.", "zero_point_term_to_add_eV": {"r²SCAN+rVV10": -0.1}}], "rate_constants": {"about": "log₁₀ of rates in s⁻¹ over one saddle at one site, by harmonic transition-state theory. Each takes its method's energies, and r²SCAN+rVV10's quantum vibrations of the atoms that the zero-point terms cover, with those under 50 cm⁻¹ raised to that. The spread is that of the methods with dispersion. It isn't the whole error, since tunnelling, other paths, anharmonic motion and the other atoms' entropy are left out. None is given where a barrier is too low for the theory, or from a molecule that the method binds by under 3kT. They haven't been checked against measurements, and aren't rates of growth or etching.", "tables": [{"of": "From the surface before the step over the saddle. The products lie above this saddle, so the whole step can be far slower.", "rates": [{"celsius": 100, "log10_per_second": {"r²SCAN+rVV10": 8.5, "HSE06-D3(BJ)": 7.9, "rev-vdW-DF2": 9.3, "RPBE": 8.0, "ωB97M-V": 7.0}, "spread_in_decades": 2.3}, {"celsius": 200, "log10_per_second": {"r²SCAN+rVV10": 9.4, "HSE06-D3(BJ)": 8.9, "rev-vdW-DF2": 10.0, "RPBE": 9.0, "ωB97M-V": 8.2}, "spread_in_decades": 1.8}, {"celsius": 300, "log10_per_second": {"r²SCAN+rVV10": 10.0, "HSE06-D3(BJ)": 9.6, "rev-vdW-DF2": 10.5, "RPBE": 9.7, "ωB97M-V": 9.0}, "spread_in_decades": 1.5}, {"celsius": 400, "log10_per_second": {"r²SCAN+rVV10": 10.4, "HSE06-D3(BJ)": 10.0, "rev-vdW-DF2": 10.8, "RPBE": 10.1, "ωB97M-V": 9.5}, "spread_in_decades": 1.3}]}, {"of": "Backwards from the path's end over the saddle. The molecule can desorb instead, so this doesn't rank gases by how readily they react.", "rates": [{"celsius": 100, "log10_per_second": {"r²SCAN+rVV10": 8.9, "HSE06-D3(BJ)": 8.4, "rev-vdW-DF2": 9.1, "RPBE": null, "ωB97M-V": 7.8}, "spread_in_decades": 1.3}, {"celsius": 200, "log10_per_second": {"r²SCAN+rVV10": 9.7, "HSE06-D3(BJ)": 9.4, "rev-vdW-DF2": 9.8, "RPBE": null, "ωB97M-V": 8.9}, "spread_in_decades": 0.9}, {"celsius": 300, "log10_per_second": {"r²SCAN+rVV10": 10.3, "HSE06-D3(BJ)": 10.0, "rev-vdW-DF2": 10.4, "RPBE": null, "ωB97M-V": 9.6}, "spread_in_decades": 0.8}, {"celsius": 400, "log10_per_second": {"r²SCAN+rVV10": 10.7, "HSE06-D3(BJ)": 10.4, "rev-vdW-DF2": 10.7, "RPBE": null, "ωB97M-V": 10.0}, "spread_in_decades": 0.7}]}]}, "states": {"about": "All of these are r²SCAN+rVV10's, unless a key names another method. An atom's number is its place in the cell, and a bonded neighbour is any atom within about 1.3 times the sum of the covalent radii, which at a saddle can be a mere contact. Energies count from the surface before the step, with any arriving gas far away. An imaginary wavenumber is from DFT's curvature along a direction that the optimiser's model gave, so its size is a lower limit. A slab's gap and edges are those of the whole thin slab at its k-points, surface states and underside included, so they aren't the material's own. Where a molecule has no bound empty level, its LUMO is a state of its box. The dipole is the whole cell's, and is positive where its positive end is on top.", "in_order": [{"state": "the surface before the step", "is": "a minimum", "energy_eV": 0.0, "lengths_Å": {"H119–N132": 3.92, "O115–H119": 0.96, "Hf120–N132": 2.11}, "bonded_neighbours_Å": {"O115": "H119 0.96, Zr99 2.15, Zr96 2.15", "H119": "O115 0.96", "Hf120": "N132 2.11, N141 2.23, O103 2.14, O113 2.19, O105 2.32, C124 2.58, C123 2.59, C125 2.59, C122 2.60, C121 2.61", "N132": "C131 1.45, C133 1.45, Hf120 2.11"}, "bader_charges_e": {"O115": -1.26, "H119": 0.58, "Hf120": 2.51, "N132": -1.23}, "gap_eV": {"r²SCAN+rVV10": 2.48, "HSE06-D3(BJ)": 3.36}, "band_edges_from_the_vacuum_eV": {"r²SCAN+rVV10": {"highest_filled": -4.8, "lowest_empty": -2.32}, "HSE06-D3(BJ)": {"highest_filled": -5.32, "lowest_empty": -1.96}}, "dipole_e_Å": 0.21}, {"state": "the path's start", "is": "a minimum", "energy_eV": 0.14, "lengths_Å": {"H119–N132": 2.87, "O115–H119": 0.96, "Hf120–N132": 2.1}}, {"state": "the saddle", "is": "a saddle", "energy_eV": 0.41, "lengths_Å": {"H119–N132": 1.41, "O115–H119": 1.15, "Hf120–N132": 2.3}, "angles_deg": {"O115–H119–N132": 175, "Hf120–N132–H119": 102}, "imaginary_wavenumber_per_cm": 645, "bonded_neighbours_Å": {"O115": "H119 1.15, Zr99 2.10, Zr96 2.13", "H119": "O115 1.15", "Hf120": "O103 2.07, O113 2.24, O105 2.32, N141 2.17, N132 2.30, C125 2.57, C121 2.58, C122 2.58, C124 2.59, C123 2.60", "N132": "C131 1.46, C133 1.47, Hf120 2.30"}, "bader_charges_e": {"O115": -1.29, "H119": 0.57, "Hf120": 2.54, "N132": -1.19}, "gap_eV": {"r²SCAN+rVV10": 3.15, "HSE06-D3(BJ)": 4.08}, "dipole_e_Å": 0.33}, {"state": "the path's end", "is": "a minimum", "energy_eV": -0.03, "lengths_Å": {"H119–N132": 1.04, "O115–H119": 1.89, "Hf120–N132": 2.52}, "bonded_neighbours_Å": {"O115": "Zr99 2.00, Zr96 2.02", "H119": "N132 1.04", "Hf120": "O103 2.07, O105 2.11, O113 2.20, N141 2.17, N132 2.52, C125 2.56, C121 2.58, C124 2.61, C122 2.62, C123 2.63", "N132": "H119 1.04, C131 1.47, C133 1.48, Hf120 2.52"}, "bader_charges_e": {"O115": -1.25, "H119": 0.45, "Hf120": 2.55, "N132": -1.12}, "gap_eV": {"r²SCAN+rVV10": 3.39, "HSE06-D3(BJ)": 4.38}, "dipole_e_Å": 0.55}, {"state": "the surface after the step", "is": "a minimum", "bonded_neighbours_Å": {"O115": "Zr99 1.96, Zr96 1.98", "Hf120": "O105 2.01, O103 2.02, O113 2.20, N141 2.14, C122 2.52, C121 2.55, C123 2.56, C125 2.60, C124 2.61, C142 2.76"}, "bader_charges_e": {"O115": -1.21, "Hf120": 2.51}, "gap_eV": {"r²SCAN+rVV10": 3.49, "HSE06-D3(BJ)": 4.49}, "band_edges_from_the_vacuum_eV": {"r²SCAN+rVV10": {"highest_filled": -5.51, "lowest_empty": -2.02}, "HSE06-D3(BJ)": {"highest_filled": -6.1, "lowest_empty": -1.61}}, "dipole_e_Å": 0.4}, {"state": "the leaving gas", "is": "a molecule of C₂H₇N", "lengths_Å": {"H119–N132": 1.01}, "bonded_neighbours_Å": {"H119": "N132 1.01", "N132": "H119 1.01, C131 1.45, C133 1.45"}, "bader_charges_e": {"H119": 0.34, "N132": -1.03}, "homo_lumo_gap_eV": {"r²SCAN+rVV10": 5.15, "HSE06-D3(BJ)": 5.61}}]}, "structures": {"about": "Positions in Å of the reacting groups and the atoms that hold them, with the vacuum along +z. The slab is periodic in its plane, so two bonded atoms may be printed a cell apart. The minima and saddles are r²SCAN+rVV10's.", "the path's start": "Zr96 6.87 2.81 15.62; Zr99 9.07 5.44 16.17; O115 8.04 3.81 17.17; H119 8.53 3.13 17.63; Hf120 11.81 4.92 18.37; C131 10.36 2.07 18.68; N132 10.86 3.28 19.30; C133 10.53 3.16 20.71; H134 10.97 1.19 18.95; H135 9.33 1.85 19.00; H136 10.36 2.15 17.59; H137 11.08 2.33 21.19; H138 10.72 4.07 21.27; H139 9.46 2.93 20.84", "the saddle": "Zr96 6.91 2.83 15.70; Zr99 8.97 5.46 16.04; O115 8.16 3.83 17.10; H119 8.94 3.55 17.89; Hf120 11.53 4.86 18.27; C131 10.29 1.91 18.57; N132 9.95 3.31 18.85; C133 9.25 3.28 20.15; H134 11.08 1.52 19.22; H135 9.40 1.27 18.70; H136 10.63 1.79 17.55; H137 9.72 2.56 20.83; H138 9.25 4.25 20.64; H139 8.21 2.96 20.01", "the path's end": "Zr96 6.93 2.84 15.70; Zr99 8.94 5.39 16.10; O115 8.06 3.85 17.03; H119 9.35 3.50 18.36; Hf120 11.69 5.04 18.22; C131 10.42 1.84 18.69; N132 10.12 3.24 19.02; C133 9.55 3.25 20.38; H134 11.34 1.52 19.19; H135 9.59 1.19 18.98; H136 10.58 1.75 17.62; H137 10.14 2.58 21.02; H138 9.55 4.24 20.82; H139 8.52 2.87 20.36"}, "notes_on_the_results": {"doubts": ["This path's product lies 0.8 eV above the lowest that was found in r²SCAN+rVV10, so the rise to it is this path's alone, and the step's may be far lower."]}, "run_times": ["search for the lowest product with the learned potential PET-MAD and D3(BJ), 2 runs (148 to 158 atoms): 799 to 957 s each on 16 vCPUs (AMD EPYC).", "first guesses at the step's saddles with the learned potential PET-MAD and D3(BJ), 2 runs (148 to 158 atoms): 621 to 768 s each on 16 vCPUs (AMD EPYC, Intel Xeon).", "relaxations with a learned potential, and not DFT, 2 runs (138 to 148 atoms): 21 to 63 s each on one shared H100.", "checks of the proposed structures with the learned potential PET-MAD and D3(BJ), 3 runs (148 to 158 atoms): 86 to 189 s each on 8 vCPUs (AMD EPYC, Intel Xeon).", "r²SCAN+rVV10 relaxation in our DFT code, with the learned potential PET-MAD choosing the steps, 9 runs (120 to 148 atoms): 49 to 193 s each on 16 vCPUs (AMD EPYC, Intel Xeon).", "r²SCAN+rVV10 single point in our DFT code, with a search for lower electronic states, 14 runs (120 to 148 atoms): 77 to 304 s each on 16 vCPUs (AMD EPYC, Intel Xeon).", "r²SCAN+rVV10 relaxation of a molecule in our DFT code, with the learned potential PET-MAD choosing the steps (38 atoms): 103 s on 16 vCPUs (AMD EPYC).", "r²SCAN+rVV10 single point of a molecule in our DFT code, with a search for lower electronic states (38 atoms): 48 s on 16 vCPUs (AMD EPYC).", "search for the step's paths with the learned potential PET-MAD and D3(BJ) (148 atoms): 5,507 s on 16 vCPUs (Intel Xeon).", "searches for saddles and their ends with a learned potential, and not DFT, 3 runs (148 atoms): 24 to 319 s each on one shared H100.", "turning groups about their bonds, with no energies: 4 s on 4 vCPUs (AMD EPYC).", "r²SCAN+rVV10 search for saddles and their ends in our DFT code, with the learned potential PET-MAD choosing the steps (148 atoms): 891 s on 16 vCPUs (Intel Xeon).", "r²SCAN+rVV10 relaxation of a molecule in our DFT code, with the learned potential PET-MAD choosing the steps, 2 runs (10 atoms): 21 to 26 s each on 8 vCPUs (AMD EPYC).", "r²SCAN+rVV10 single point of a molecule in our DFT code, with a search for lower electronic states, 2 runs (10 atoms): 19 to 34 s each on 8 vCPUs (AMD EPYC, Intel Xeon).", "rev-vdW-DF2 single point in our DFT code, with a search for lower electronic states, 2 runs (138 to 148 atoms): 45 to 46 s each on 16 vCPUs (AMD EPYC).", "RPBE single point in our DFT code, with a search for lower electronic states, 2 runs (138 to 148 atoms): 74 to 102 s each on 16 vCPUs (Intel Xeon).", "HSE06-D3(BJ) single point in our DFT code, with a search for lower electronic states (138 atoms): 29 s on one H100.", "ωB97M-V single point in our DFT code, with a search for lower electronic states, 2 runs (138 to 148 atoms): 1,363 to 1,733 s each on 16 vCPUs (Intel Xeon).", "rev-vdW-DF2 single point of a molecule in our DFT code, with a search for lower electronic states (10 atoms): 15 s on 8 vCPUs (AMD EPYC).", "RPBE single point of a molecule in our DFT code, with a search for lower electronic states (10 atoms): 8 s on 8 vCPUs (AMD EPYC).", "HSE06-D3(BJ) single point of a molecule in our DFT code, with a search for lower electronic states (10 atoms): 19 s on 8 vCPUs (AMD EPYC).", "ωB97M-V single point of a molecule in our DFT code, with a search for lower electronic states (10 atoms): 45 s on 8 vCPUs (AMD EPYC).", "HSE06-D3(BJ) single point in our DFT code, with a search for lower electronic states (148 atoms): 542 s on 16 vCPUs (Intel Xeon).", "rev-vdW-DF2 single points on 3 structures in our DFT code, with a search for lower electronic states (148 atoms): 518 s on 16 vCPUs (Intel Xeon).", "RPBE single points on 3 structures in our DFT code, with a search for lower electronic states (148 atoms): 119 s on 16 vCPUs (AMD EPYC).", "HSE06-D3(BJ) single points on 3 structures in our DFT code, with a search for lower electronic states (148 atoms): 1,286 s on 16 vCPUs (AMD EPYC).", "ωB97M-V single points on 3 structures in our DFT code, with a search for lower electronic states (148 atoms): 121 s on one H100.", "r²SCAN+rVV10 force constants by finite differences in our DFT code, 4 runs (138 to 148 atoms): 455 to 2,597 s each on 16 vCPUs (Intel Xeon, Intel Xeon 6975P-C).", "r²SCAN+rVV10 force constants by finite differences in our DFT code (10 atoms): 179 s on 8 vCPUs (AMD EPYC)."]}